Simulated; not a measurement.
{"material": "amorphous B₀.₆Hf₀.₄O₁.₇ on GaN", "family": "amorphous insulators on GaN and silicon carbide", "design": {"channel": "GaN", "host": "B", "guest": "Hf", "share": 0.4, "nitrogen": 0}, "what": "one periodic stack of amorphous B₀.₆Hf₀.₄O₁.₇ and GaN(0001), with two interfaces", "formula": "Ga120Hf17B26H18N120O82", "method": "Quenched from the melt with the learned potential PET-MAD, and partly relaxed in r²SCAN with the channel's inner planes held. The barriers use this stack's line-up, HSE06 edges for the channel, and dielectric-dependent PBE0 edges for the vibrating glass. The channel is two mirrored halves, whose backs are capped with hydrogen and face each other across a gap.", "check_against_measurements": {"summary": "Barriers for holes were compared with 18 photoemission values from three groups, mostly of simple oxides on GaN. A change of insulator within one group's values was 0.63 eV off, against 1.03 eV for predicting no change, but among the metal oxides alone it was hardly better than predicting no change. Barriers for electrons failed the same check (1.6 eV off, no better than no change), and oxynitrides, the interface's own dipole and the other properties are unchecked.", "properties": {"barrier for holes": {"bar": "missed, with an error in a change of 0.63 eV, where 0.5 was allowed and predicting no change gives 1.03", "least_change_taken_as_resolved": "0.65 eV"}}, "failed": {"barrier for electrons": "an error in a change of 1.63 eV, against a bar of 0.50 and 1.60 for predicting no change"}}, "known_limit": "Against 12 measured cases on GaN and SiC, ten of this method's conduction edges were within about 0.8 eV, as often high as low. MgO's was about 3 eV too low, and that of an oxide of Al and Ti 1.5 eV too high. So a change in the barrier for electrons between insulators was no better than predicting none.", "caveats": ["By our own rule, a cell is partly crystallised if its cations' strongest Bragg peak is over half a perfect crystal's. Glassy ones have 0.15 to 0.4 of it, and some lie between.", "The hybrid's gaps of these glasses can miss those of real films by about 2 eV either way. Silica's is 9.9 eV against a measured 8.9 (Afanas'ev and Stesmans, 2000), and MgO's barriers on GaN are 2.3 eV for holes and 0.1 for electrons, against a measured 1.2 and 2.8 (Supardan and colleagues, 2019)."], "quench_ps": 13.8, "partly_crystallised": false, "strongest_bragg_peak_of_the_cations": 0.156, "barriers_ev": {"electrons": 2.145, "holes": 2.589}, "r2scan_gap_at_one_k_point_ev": 1.489, "largest_force_left_ev_angstrom": 0.092, "structure_from_learned_potential": {"lattice_angstrom": [[9.567, 5.524, 0.0], [-9.567, 5.524, 0.0], [0.0, 0.0, 46.509]], "sites_fractional": [["Ga", 0.0012, 0.5079, 0.6047], ["Ga", 0.1689, 0.8339, 0.6015], ["Ga", 0.9971, 0.9984, 0.6007], ["Ga", 0.1684, 0.3325, 0.6012], ["Ga", 0.3286, 0.658, 0.6044], ["Ga", 0.3283, 0.1639, 0.6054], ["Ga", 0.5014, 0.4971, 0.6039], ["Ga", 0.6626, 0.8314, 0.6045], ["Ga", 0.5051, 0.0065, 0.6062], ["Ga", 0.6619, 0.3359, 0.605], ["Ga", 0.836, 0.671, 0.6023], ["Ga", 0.8287, 0.1703, 0.6044], ["N", 0.1694, 0.6658, 0.5886], ["N", 0.3373, 0.0024, 0.5906], ["N", 0.1628, 0.1644, 0.5887], ["N", 0.3367, 0.4987, 0.5889], ["N", 0.4953, 0.8315, 0.592], ["N", 0.4936, 0.3282, 0.5895], ["N", 0.666, 0.668, 0.5897], ["N", 0.8281, 0.0007, 0.5902], ["N", 0.6655, 0.1724, 0.5892], ["N", 0.8314, 0.5016, 0.5903], ["N", 0.0021, 0.8352, 0.5879], ["N", 0.9998, 0.3371, 0.591], ["Ga", 0.1671, 0.666, 0.5474], ["Ga", 0.335, 0.0012, 0.5484], ["Ga", 0.1671, 0.1665, 0.5471], ["Ga", 0.3347, 0.5005, 0.5474], ["Ga", 0.4988, 0.8333, 0.5489], ["Ga", 0.4991, 0.3323, 0.5481], ["Ga", 0.6662, 0.6668, 0.5479], ["Ga", 0.8318, 0.0002, 0.5479], ["Ga", 0.666, 0.1676, 0.548], ["Ga", 0.8328, 0.4995, 0.5481], ["Ga", 0.0004, 0.8332, 0.5467], ["Ga", 0.9993, 0.334, 0.5483], ["N", 0.0, 0.5, 0.5337], ["N", 0.1667, 0.8333, 0.5337], ["N", 0.0, 0.0, 0.5337], ["N", 0.1667, 0.3333, 0.5337], ["N", 0.3333, 0.6667, 0.5337], ["N", 0.3333, 0.1667, 0.5337], ["N", 0.5, 0.5, 0.5337], ["N", 0.6667, 0.8333, 0.5337], ["N", 0.5, 0.0, 0.5337], ["N", 0.6667, 0.3333, 0.5337], ["N", 0.8333, 0.6667, 0.5337], ["N", 0.8333, 0.1667, 0.5337], ["Ga", 0.0, 0.5, 0.4916], ["Ga", 0.1667, 0.8333, 0.4916], ["Ga", 0.0, 0.0, 0.4916], ["Ga", 0.1667, 0.3333, 0.4916], ["Ga", 0.3333, 0.6667, 0.4916], ["Ga", 0.3333, 0.1667, 0.4916], ["Ga", 0.5, 0.5, 0.4916], ["Ga", 0.6667, 0.8333, 0.4916], ["Ga", 0.5, 0.0, 0.4916], ["Ga", 0.6667, 0.3333, 0.4916], ["Ga", 0.8333, 0.6667, 0.4916], ["Ga", 0.8333, 0.1667, 0.4916], ["N", 0.1667, 0.6667, 0.4778], ["N", 0.3333, 1.0, 0.4778], ["N", 0.1667, 0.1667, 0.4778], ["N", 0.3333, 0.5, 0.4778], ["N", 0.5, 0.8333, 0.4778], ["N", 0.5, 0.3333, 0.4778], ["N", 0.6667, 0.6667, 0.4778], ["N", 0.8333, 1.0, 0.4778], ["N", 0.6667, 0.1667, 0.4778], ["N", 0.8333, 0.5, 0.4778], ["N", 0.0, 0.8333, 0.4778], ["N", 1.0, 0.3333, 0.4778], ["Ga", 0.1667, 0.6667, 0.4357], ["Ga", 0.3333, 1.0, 0.4357], ["Ga", 0.1667, 0.1667, 0.4357], ["Ga", 0.3333, 0.5, 0.4357], ["Ga", 0.5, 0.8333, 0.4357], ["Ga", 0.5, 0.3333, 0.4357], ["Ga", 0.6667, 0.6667, 0.4357], ["Ga", 0.8333, 1.0, 0.4357], ["Ga", 0.6667, 0.1667, 0.4357], ["Ga", 0.8333, 0.5, 0.4357], ["Ga", 0.0, 0.8333, 0.4357], ["Ga", 1.0, 0.3333, 0.4357], ["N", 0.0, 0.5, 0.422], ["N", 0.1667, 0.8333, 0.422], ["N", 0.0, 0.0, 0.422], ["N", 0.1667, 0.3333, 0.422], ["N", 0.3333, 0.6667, 0.422], ["N", 0.3333, 0.1667, 0.422], ["N", 0.5, 0.5, 0.422], ["N", 0.6667, 0.8333, 0.422], ["N", 0.5, 0.0, 0.422], ["N", 0.6667, 0.3333, 0.422], ["N", 0.8333, 0.6667, 0.422], ["N", 0.8333, 0.1667, 0.422], ["Ga", 0.0, 0.5, 0.3799], ["Ga", 0.1667, 0.8333, 0.3799], ["Ga", 0.0, 0.0, 0.3799], ["Ga", 0.1667, 0.3333, 0.3799], ["Ga", 0.3333, 0.6667, 0.3799], ["Ga", 0.3333, 0.1667, 0.3799], ["Ga", 0.5, 0.5, 0.3799], ["Ga", 0.6667, 0.8333, 0.3799], ["Ga", 0.5, 0.0, 0.3799], ["Ga", 0.6667, 0.3333, 0.3799], ["Ga", 0.8333, 0.6667, 0.3799], ["Ga", 0.8333, 0.1667, 0.3799], ["N", 0.1667, 0.6667, 0.3661], ["N", 0.3333, 1.0, 0.3661], ["N", 0.1667, 0.1667, 0.3661], ["N", 0.3333, 0.5, 0.3661], ["N", 0.5, 0.8333, 0.3661], ["N", 0.5, 0.3333, 0.3661], ["N", 0.6667, 0.6667, 0.3661], ["N", 0.8333, 1.0, 0.3661], ["N", 0.6667, 0.1667, 0.3661], ["N", 0.8333, 0.5, 0.3661], ["N", 0.0, 0.8333, 0.3661], ["N", 1.0, 0.3333, 0.3661], ["H", 0.3333, 1.0, 0.3442], ["H", 0.1667, 0.1667, 0.3442], ["H", 0.3333, 0.5, 0.3442], ["H", 0.5, 0.8333, 0.3442], ["H", 0.6667, 0.6667, 0.3442], ["H", 0.6667, 0.1667, 0.3442], ["H", 0.8333, 0.5, 0.3442], ["H", 0.0, 0.8333, 0.3442], ["H", 1.0, 0.3333, 0.3442], ["Ga", 0.004, 0.5022, 0.9992], ["Ga", 0.1679, 0.8406, 0.0011], ["Ga", 0.9987, 0.9941, 0.9994], ["Ga", 0.1639, 0.3305, 0.0011], ["Ga", 0.3241, 0.6613, 0.0006], ["Ga", 0.3407, 0.1661, 0.0029], ["Ga", 0.4986, 0.5067, 0.0012], ["Ga", 0.6674, 0.8346, 0.0024], ["Ga", 0.4979, 0.9948, 0.0016], ["Ga", 0.6662, 0.3363, 0.0002], ["Ga", 0.83, 0.662, 0.9995], ["Ga", 0.8394, 0.166, 0.9991], ["N", 0.1651, 0.6718, 0.0138], ["N", 0.3352, 0.9978, 0.0168], ["N", 0.1677, 0.1618, 0.0129], ["N", 0.3267, 0.4971, 0.0147], ["N", 0.4951, 0.8263, 0.0144], ["N", 0.5019, 0.3402, 0.0144], ["N", 0.6693, 0.669, 0.0148], ["N", 0.8365, 0.0007, 0.0145], ["N", 0.6685, 0.1661, 0.0112], ["N", 0.836, 0.4984, 0.0134], ["N", 0.996, 0.8281, 0.0136], ["N", 0.9984, 0.3338, 0.0142], ["Ga", 0.1665, 0.6675, 0.0558], ["Ga", 0.3332, 0.9991, 0.0572], ["Ga", 0.1664, 0.1656, 0.0556], ["Ga", 0.3324, 0.4997, 0.0562], ["Ga", 0.4989, 0.8318, 0.0562], ["Ga", 0.5006, 0.3347, 0.0562], ["Ga", 0.6676, 0.667, 0.0562], ["Ga", 0.8343, 0.0005, 0.056], ["Ga", 0.6675, 0.1668, 0.055], ["Ga", 0.8345, 0.5003, 0.0554], ["Ga", 0.9992, 0.8324, 0.0556], ["Ga", 0.9996, 0.3337, 0.0558], ["N", 0.0, 0.5, 0.0696], ["N", 0.1667, 0.8333, 0.0696], ["N", 0.0, 0.0, 0.0696], ["N", 0.1667, 0.3333, 0.0696], ["N", 0.3333, 0.6667, 0.0696], ["N", 0.3333, 0.1667, 0.0696], ["N", 0.5, 0.5, 0.0696], ["N", 0.6667, 0.8333, 0.0696], ["N", 0.5, 0.0, 0.0696], ["N", 0.6667, 0.3333, 0.0696], ["N", 0.8333, 0.6667, 0.0696], ["N", 0.8333, 0.1667, 0.0696], ["Ga", 0.0, 0.5, 0.1117], ["Ga", 0.1667, 0.8333, 0.1117], ["Ga", 0.0, 0.0, 0.1117], ["Ga", 0.1667, 0.3333, 0.1117], ["Ga", 0.3333, 0.6667, 0.1117], ["Ga", 0.3333, 0.1667, 0.1117], ["Ga", 0.5, 0.5, 0.1117], ["Ga", 0.6667, 0.8333, 0.1117], ["Ga", 0.5, 0.0, 0.1117], ["Ga", 0.6667, 0.3333, 0.1117], ["Ga", 0.8333, 0.6667, 0.1117], ["Ga", 0.8333, 0.1667, 0.1117], ["N", 0.1667, 0.6667, 0.1254], ["N", 0.3333, 1.0, 0.1254], ["N", 0.1667, 0.1667, 0.1254], ["N", 0.3333, 0.5, 0.1254], ["N", 0.5, 0.8333, 0.1254], ["N", 0.5, 0.3333, 0.1254], ["N", 0.6667, 0.6667, 0.1254], ["N", 0.8333, 1.0, 0.1254], ["N", 0.6667, 0.1667, 0.1254], ["N", 0.8333, 0.5, 0.1254], ["N", 0.0, 0.8333, 0.1254], ["N", 1.0, 0.3333, 0.1254], ["Ga", 0.1667, 0.6667, 0.1675], ["Ga", 0.3333, 1.0, 0.1675], ["Ga", 0.1667, 0.1667, 0.1675], ["Ga", 0.3333, 0.5, 0.1675], ["Ga", 0.5, 0.8333, 0.1675], ["Ga", 0.5, 0.3333, 0.1675], ["Ga", 0.6667, 0.6667, 0.1675], ["Ga", 0.8333, 1.0, 0.1675], ["Ga", 0.6667, 0.1667, 0.1675], ["Ga", 0.8333, 0.5, 0.1675], ["Ga", 0.0, 0.8333, 0.1675], ["Ga", 1.0, 0.3333, 0.1675], ["N", 0.0, 0.5, 0.1813], ["N", 0.1667, 0.8333, 0.1813], ["N", 0.0, 0.0, 0.1813], ["N", 0.1667, 0.3333, 0.1813], ["N", 0.3333, 0.6667, 0.1813], ["N", 0.3333, 0.1667, 0.1813], ["N", 0.5, 0.5, 0.1813], ["N", 0.6667, 0.8333, 0.1813], ["N", 0.5, 0.0, 0.1813], ["N", 0.6667, 0.3333, 0.1813], ["N", 0.8333, 0.6667, 0.1813], ["N", 0.8333, 0.1667, 0.1813], ["Ga", 0.0, 0.5, 0.2234], ["Ga", 0.1667, 0.8333, 0.2234], ["Ga", 0.0, 0.0, 0.2234], ["Ga", 0.1667, 0.3333, 0.2234], ["Ga", 0.3333, 0.6667, 0.2234], ["Ga", 0.3333, 0.1667, 0.2234], ["Ga", 0.5, 0.5, 0.2234], ["Ga", 0.6667, 0.8333, 0.2234], ["Ga", 0.5, 0.0, 0.2234], ["Ga", 0.6667, 0.3333, 0.2234], ["Ga", 0.8333, 0.6667, 0.2234], ["Ga", 0.8333, 0.1667, 0.2234], ["N", 0.1667, 0.6667, 0.2371], ["N", 0.3333, 1.0, 0.2371], ["N", 0.1667, 0.1667, 0.2371], ["N", 0.3333, 0.5, 0.2371], ["N", 0.5, 0.8333, 0.2371], ["N", 0.5, 0.3333, 0.2371], ["N", 0.6667, 0.6667, 0.2371], ["N", 0.8333, 1.0, 0.2371], ["N", 0.6667, 0.1667, 0.2371], ["N", 0.8333, 0.5, 0.2371], ["N", 0.0, 0.8333, 0.2371], ["N", 1.0, 0.3333, 0.2371], ["H", 0.3333, 1.0, 0.2591], ["H", 0.1667, 0.1667, 0.2591], ["H", 0.3333, 0.5, 0.2591], ["H", 0.5, 0.8333, 0.2591], ["H", 0.6667, 0.6667, 0.2591], ["H", 0.6667, 0.1667, 0.2591], ["H", 0.8333, 0.5, 0.2591], ["H", 0.0, 0.8333, 0.2591], ["H", 1.0, 0.3333, 0.2591], ["O", 0.9801, 0.9577, 0.9597], ["O", 0.5201, 0.4894, 0.6428], ["O", 0.1801, 0.1076, 0.8841], ["O", 0.0831, 0.6198, 0.8055], ["O", 0.267, 0.3676, 0.7454], ["B", 0.4835, 0.7719, 0.7095], ["O", 0.0371, 0.9831, 0.7944], ["O", 0.6133, 0.1288, 0.9331], ["O", 0.8042, 0.1814, 0.6428], ["Hf", 0.6693, 0.6092, 0.7796], ["Hf", 0.8227, 0.953, 0.9331], ["B", 0.272, 0.9526, 0.764], ["O", 0.6428, 0.4856, 0.9211], ["O", 0.6944, 0.7626, 0.8034], ["B", 0.5763, 0.3875, 0.713], ["O", 0.9661, 0.3695, 0.7089], ["Hf", 0.124, 0.9924, 0.926], ["B", 0.8825, 0.8451, 0.6503], ["B", 0.918, 0.6862, 0.7381], ["O", 0.1785, 0.9905, 0.7548], ["O", 0.0025, 0.1929, 0.6861], ["Hf", 0.5245, 0.7157, 0.8247], ["O", 0.4072, 0.1435, 0.9677], ["O", 0.0641, 0.2907, 0.8716], ["O", 0.1285, 0.702, 0.6828], ["O", 0.5481, 0.6269, 0.7514], ["O", 0.1977, 0.4094, 0.798], ["B", 0.101, 0.6907, 0.6532], ["O", 0.3132, 0.5373, 0.842], ["Hf", 0.1447, 0.1345, 0.6706], ["O", 0.4698, 0.3551, 0.733], ["O", 0.1178, 0.8197, 0.9056], ["O", 0.3548, 0.6613, 0.7201], ["O", 0.6147, 0.7611, 0.8637], ["O", 0.1595, 0.5214, 0.9169], ["B", 0.5786, 0.4212, 0.6559], ["O", 0.8591, 0.6394, 0.7655], ["Hf", 0.0549, 0.277, 0.7675], ["O", 0.5875, 0.1038, 0.7451], ["O", 0.7969, 0.6336, 0.9604], ["Hf", 0.981, 0.0872, 0.8761], ["O", 0.0125, 0.6412, 0.7338], ["B", 0.4968, 0.9959, 0.9322], ["O", 0.9448, 0.9168, 0.9044], ["Hf", 0.23, 0.4595, 0.8835], ["B", 0.3339, 0.3194, 0.7257], ["B", 0.6664, 0.7979, 0.6718], ["O", 0.2847, 0.9306, 0.7927], ["O", 0.4397, 0.5182, 0.8037], ["O", 0.3461, 0.9225, 0.7441], ["O", 0.6786, 0.752, 0.919], ["O", 0.5664, 0.4202, 0.6861], ["Hf", 0.271, 0.7802, 0.8158], ["O", 0.6542, 0.8225, 0.6447], ["O", 0.6527, 0.3159, 0.8418], ["O", 0.5, 0.8858, 0.916], ["Hf", 0.7456, 0.2488, 0.7217], ["Hf", 0.9753, 0.5257, 0.7718], ["O", 0.311, 0.2071, 0.9243], ["O", 0.7852, 0.0241, 0.8938], ["O", 0.0479, 0.953, 0.6949], ["O", 0.8743, 0.759, 0.7225], ["B", 0.9204, 0.8537, 0.7001], ["O", 0.6314, 0.5157, 0.855], ["O", 0.0281, 0.1529, 0.9238], ["O", 0.5299, 0.2483, 0.8861], ["B", 0.4843, 0.9776, 0.7363], ["Hf", 0.3562, 0.5694, 0.7605], ["B", 0.1582, 0.5549, 0.9453], ["B", 0.1526, 0.8043, 0.8808], ["O", 0.8878, 0.1512, 0.9606], ["O", 0.0483, 0.1078, 0.7518], ["O", 0.3835, 0.7159, 0.7921], ["O", 0.849, 0.7204, 0.6408], ["O", 0.8894, 0.3184, 0.7643], ["O", 0.813, 0.8352, 0.6793], ["Hf", 0.4945, 0.7049, 0.9413], ["B", 0.7083, 0.5122, 0.9479], ["O", 0.9722, 0.978, 0.6415], ["O", 0.6846, 0.1623, 0.6856], ["O", 0.1897, 0.7848, 0.8566], ["O", 0.3711, 0.0136, 0.9253], ["O", 0.6102, 0.1088, 0.8648], ["O", 0.6601, 0.8703, 0.9636], ["B", 0.3071, 0.4732, 0.8156], ["O", 0.1975, 0.9175, 0.963], ["O", 0.5694, 0.7464, 0.693], ["O", 0.2919, 0.6388, 0.9594], ["O", 0.6625, 0.3808, 0.9612], ["B", 0.9782, 0.0456, 0.8108], ["O", 0.4547, 0.8432, 0.8411], ["Hf", 0.1438, 0.5835, 0.7094], ["O", 0.2936, 0.5932, 0.643], ["B", 0.0862, 0.0264, 0.7667], ["O", 0.1422, 0.5233, 0.7542], ["O", 0.5247, 0.9016, 0.7193], ["O", 0.5492, 0.0393, 0.6446], ["B", 0.221, 0.463, 0.6529], ["O", 0.4958, 0.562, 0.9646], ["O", 0.6963, 0.3945, 0.7248], ["B", 0.0242, 0.2161, 0.949], ["Hf", 0.5219, 0.246, 0.9283], ["O", 0.3428, 0.3601, 0.8851], ["O", 0.4347, 0.9399, 0.9636], ["O", 0.1594, 0.4452, 0.6813], ["B", 0.5967, 0.2247, 0.8642], ["O", 0.2688, 0.2453, 0.7027], ["O", 0.6453, 0.359, 0.6438], ["O", 0.1613, 0.8151, 0.64], ["O", 0.4236, 0.5986, 0.9037], ["B", 0.6772, 0.1277, 0.656], ["B", 0.2846, 0.2293, 0.8962], ["B", 0.0312, 0.3205, 0.69], ["O", 0.2791, 0.1435, 0.6431], ["B", 0.3431, 0.9995, 0.9563], ["O", 0.0185, 0.558, 0.6429], ["B", 0.6501, 0.4355, 0.8348], ["Hf", 0.5905, 0.933, 0.8767], ["O", 0.9401, 0.0011, 0.8384], ["Hf", 0.5938, 0.5933, 0.8899], ["O", 0.1846, 0.3354, 0.6416], ["O", 0.9707, 0.1582, 0.8013], ["O", 0.0394, 0.5148, 0.9605], ["O", 0.1417, 0.3105, 0.9622], ["O", 0.6726, 0.4739, 0.8067]]}, "structure_after_r2scan": {"lattice_angstrom": [[9.567, 5.524, 0.0], [-9.567, 5.524, 0.0], [0.0, 0.0, 46.509]], "sites_fractional": [["Ga", 0.0012, 0.5075, 0.6038], ["Ga", 0.1697, 0.8337, 0.6013], ["Ga", 0.9984, 0.9991, 0.6003], ["Ga", 0.1694, 0.3332, 0.6009], ["Ga", 0.3296, 0.6585, 0.6038], ["Ga", 0.3299, 0.1645, 0.6046], ["Ga", 0.5025, 0.4977, 0.6032], ["Ga", 0.664, 0.8319, 0.604], ["Ga", 0.5065, 0.0071, 0.606], ["Ga", 0.6629, 0.3367, 0.6042], ["Ga", 0.8368, 0.672, 0.6019], ["Ga", 0.8296, 0.1704, 0.6039], ["N", 0.1702, 0.666, 0.5883], ["N", 0.3384, 0.0023, 0.5905], ["N", 0.1639, 0.1651, 0.5886], ["N", 0.3375, 0.4988, 0.5886], ["N", 0.4967, 0.8323, 0.5919], ["N", 0.4945, 0.3289, 0.589], ["N", 0.6671, 0.6687, 0.5894], ["N", 0.8294, 0.0011, 0.5901], ["N", 0.6664, 0.1728, 0.5891], ["N", 0.8323, 0.5027, 0.5899], ["N", 0.0036, 0.8362, 0.5877], ["N", 0.0007, 0.3371, 0.5908], ["Ga", 0.1673, 0.6662, 0.5472], ["Ga", 0.3352, 0.0012, 0.5483], ["Ga", 0.1672, 0.1666, 0.547], ["Ga", 0.3347, 0.5005, 0.5472], ["Ga", 0.499, 0.8335, 0.5487], ["Ga", 0.4992, 0.3324, 0.5477], ["Ga", 0.6664, 0.667, 0.5476], ["Ga", 0.832, 0.0002, 0.5478], ["Ga", 0.666, 0.1676, 0.5479], ["Ga", 0.8328, 0.4998, 0.5479], ["Ga", 0.0006, 0.8333, 0.5466], ["Ga", 0.9995, 0.334, 0.5482], ["N", 0.0, 0.5, 0.5337], ["N", 0.1667, 0.8333, 0.5337], ["N", 0.0, 0.0, 0.5337], ["N", 0.1667, 0.3333, 0.5337], ["N", 0.3333, 0.6667, 0.5337], ["N", 0.3333, 0.1667, 0.5337], ["N", 0.5, 0.5, 0.5337], ["N", 0.6667, 0.8333, 0.5337], ["N", 0.5, 0.0, 0.5337], ["N", 0.6667, 0.3333, 0.5337], ["N", 0.8333, 0.6667, 0.5337], ["N", 0.8333, 0.1667, 0.5337], ["Ga", 0.0, 0.5, 0.4916], ["Ga", 0.1667, 0.8333, 0.4916], ["Ga", 0.0, 0.0, 0.4916], ["Ga", 0.1667, 0.3333, 0.4916], ["Ga", 0.3333, 0.6667, 0.4916], ["Ga", 0.3333, 0.1667, 0.4916], ["Ga", 0.5, 0.5, 0.4916], ["Ga", 0.6667, 0.8333, 0.4916], ["Ga", 0.5, 0.0, 0.4916], ["Ga", 0.6667, 0.3333, 0.4916], ["Ga", 0.8333, 0.6667, 0.4916], ["Ga", 0.8333, 0.1667, 0.4916], ["N", 0.1667, 0.6667, 0.4778], ["N", 0.3333, 1.0, 0.4778], ["N", 0.1667, 0.1667, 0.4778], ["N", 0.3333, 0.5, 0.4778], ["N", 0.5, 0.8333, 0.4778], ["N", 0.5, 0.3333, 0.4778], ["N", 0.6667, 0.6667, 0.4778], ["N", 0.8333, 1.0, 0.4778], ["N", 0.6667, 0.1667, 0.4778], ["N", 0.8333, 0.5, 0.4778], ["N", 0.0, 0.8333, 0.4778], ["N", 1.0, 0.3333, 0.4778], ["Ga", 0.1667, 0.6667, 0.4357], ["Ga", 0.3333, 1.0, 0.4357], ["Ga", 0.1667, 0.1667, 0.4357], ["Ga", 0.3333, 0.5, 0.4357], ["Ga", 0.5, 0.8333, 0.4357], ["Ga", 0.5, 0.3333, 0.4357], ["Ga", 0.6667, 0.6667, 0.4357], ["Ga", 0.8333, 1.0, 0.4357], ["Ga", 0.6667, 0.1667, 0.4357], ["Ga", 0.8333, 0.5, 0.4357], ["Ga", 0.0, 0.8333, 0.4357], ["Ga", 1.0, 0.3333, 0.4357], ["N", 0.0, 0.5, 0.422], ["N", 0.1667, 0.8333, 0.422], ["N", 0.0, 0.0, 0.422], ["N", 0.1667, 0.3333, 0.422], ["N", 0.3333, 0.6667, 0.422], ["N", 0.3333, 0.1667, 0.422], ["N", 0.5, 0.5, 0.422], ["N", 0.6667, 0.8333, 0.422], ["N", 0.5, 0.0, 0.422], ["N", 0.6667, 0.3333, 0.422], ["N", 0.8333, 0.6667, 0.422], ["N", 0.8333, 0.1667, 0.422], ["Ga", 0.0, 0.5, 0.3799], ["Ga", 0.1667, 0.8333, 0.3799], ["Ga", 0.0, 0.0, 0.3799], ["Ga", 0.1667, 0.3333, 0.3799], ["Ga", 0.3333, 0.6667, 0.3799], ["Ga", 0.3333, 0.1667, 0.3799], ["Ga", 0.5, 0.5, 0.3799], ["Ga", 0.6667, 0.8333, 0.3799], ["Ga", 0.5, 0.0, 0.3799], ["Ga", 0.6667, 0.3333, 0.3799], ["Ga", 0.8333, 0.6667, 0.3799], ["Ga", 0.8333, 0.1667, 0.3799], ["N", 0.1667, 0.6667, 0.3661], ["N", 0.3333, 1.0, 0.3661], ["N", 0.1667, 0.1667, 0.3661], ["N", 0.3333, 0.5, 0.3661], ["N", 0.5, 0.8333, 0.3661], ["N", 0.5, 0.3333, 0.3661], ["N", 0.6667, 0.6667, 0.3661], ["N", 0.8333, 1.0, 0.3661], ["N", 0.6667, 0.1667, 0.3661], ["N", 0.8333, 0.5, 0.3661], ["N", 0.0, 0.8333, 0.3661], ["N", 1.0, 0.3333, 0.3661], ["H", 0.3333, 1.0, 0.3442], ["H", 0.1667, 0.1667, 0.3442], ["H", 0.3333, 0.5, 0.3442], ["H", 0.5, 0.8333, 0.3442], ["H", 0.6667, 0.6667, 0.3442], ["H", 0.6667, 0.1667, 0.3442], ["H", 0.8333, 0.5, 0.3442], ["H", 0.0, 0.8333, 0.3442], ["H", 1.0, 0.3333, 0.3442], ["Ga", 0.0046, 0.5022, 0.9986], ["Ga", 0.1681, 0.8401, 0.0009], ["Ga", 0.9999, 0.9947, 0.9994], ["Ga", 0.165, 0.331, 0.0006], ["Ga", 0.3242, 0.6617, 0.0005], ["Ga", 0.3416, 0.1663, 0.0026], ["Ga", 0.4988, 0.507, 0.0006], ["Ga", 0.6685, 0.8355, 0.0021], ["Ga", 0.4988, 0.9949, 0.0014], ["Ga", 0.6673, 0.3372, 0.0001], ["Ga", 0.8306, 0.6621, 0.9991], ["Ga", 0.8406, 0.1668, 0.9987], ["N", 0.1654, 0.6716, 0.0137], ["N", 0.3358, 0.9978, 0.0165], ["N", 0.1688, 0.1627, 0.0127], ["N", 0.3278, 0.498, 0.0144], ["N", 0.4958, 0.8266, 0.0142], ["N", 0.5026, 0.3404, 0.0141], ["N", 0.6698, 0.6692, 0.0144], ["N", 0.8376, 0.0015, 0.0142], ["N", 0.6694, 0.1666, 0.011], ["N", 0.8371, 0.499, 0.0132], ["N", 0.9967, 0.8284, 0.0134], ["N", 0.9994, 0.3343, 0.0139], ["Ga", 0.1664, 0.6674, 0.0557], ["Ga", 0.3333, 0.9991, 0.0572], ["Ga", 0.1666, 0.1659, 0.0555], ["Ga", 0.3325, 0.4997, 0.0561], ["Ga", 0.4988, 0.8318, 0.0561], ["Ga", 0.5006, 0.335, 0.056], ["Ga", 0.6676, 0.667, 0.056], ["Ga", 0.8344, 0.0006, 0.056], ["Ga", 0.6676, 0.1669, 0.0551], ["Ga", 0.8347, 0.5005, 0.0554], ["Ga", 0.9991, 0.8323, 0.0556], ["Ga", 0.9996, 0.3338, 0.0556], ["N", 0.0, 0.5, 0.0696], ["N", 0.1667, 0.8333, 0.0696], ["N", 0.0, 0.0, 0.0696], ["N", 0.1667, 0.3333, 0.0696], ["N", 0.3333, 0.6667, 0.0696], ["N", 0.3333, 0.1667, 0.0696], ["N", 0.5, 0.5, 0.0696], ["N", 0.6667, 0.8333, 0.0696], ["N", 0.5, 0.0, 0.0696], ["N", 0.6667, 0.3333, 0.0696], ["N", 0.8333, 0.6667, 0.0696], ["N", 0.8333, 0.1667, 0.0696], ["Ga", 0.0, 0.5, 0.1117], ["Ga", 0.1667, 0.8333, 0.1117], ["Ga", 0.0, 0.0, 0.1117], ["Ga", 0.1667, 0.3333, 0.1117], ["Ga", 0.3333, 0.6667, 0.1117], ["Ga", 0.3333, 0.1667, 0.1117], ["Ga", 0.5, 0.5, 0.1117], ["Ga", 0.6667, 0.8333, 0.1117], ["Ga", 0.5, 0.0, 0.1117], ["Ga", 0.6667, 0.3333, 0.1117], ["Ga", 0.8333, 0.6667, 0.1117], ["Ga", 0.8333, 0.1667, 0.1117], ["N", 0.1667, 0.6667, 0.1254], ["N", 0.3333, 1.0, 0.1254], ["N", 0.1667, 0.1667, 0.1254], ["N", 0.3333, 0.5, 0.1254], ["N", 0.5, 0.8333, 0.1254], ["N", 0.5, 0.3333, 0.1254], ["N", 0.6667, 0.6667, 0.1254], ["N", 0.8333, 1.0, 0.1254], ["N", 0.6667, 0.1667, 0.1254], ["N", 0.8333, 0.5, 0.1254], ["N", 0.0, 0.8333, 0.1254], ["N", 1.0, 0.3333, 0.1254], ["Ga", 0.1667, 0.6667, 0.1675], ["Ga", 0.3333, 1.0, 0.1675], ["Ga", 0.1667, 0.1667, 0.1675], ["Ga", 0.3333, 0.5, 0.1675], ["Ga", 0.5, 0.8333, 0.1675], ["Ga", 0.5, 0.3333, 0.1675], ["Ga", 0.6667, 0.6667, 0.1675], ["Ga", 0.8333, 1.0, 0.1675], ["Ga", 0.6667, 0.1667, 0.1675], ["Ga", 0.8333, 0.5, 0.1675], ["Ga", 0.0, 0.8333, 0.1675], ["Ga", 1.0, 0.3333, 0.1675], ["N", 0.0, 0.5, 0.1813], ["N", 0.1667, 0.8333, 0.1813], ["N", 0.0, 0.0, 0.1813], ["N", 0.1667, 0.3333, 0.1813], ["N", 0.3333, 0.6667, 0.1813], ["N", 0.3333, 0.1667, 0.1813], ["N", 0.5, 0.5, 0.1813], ["N", 0.6667, 0.8333, 0.1813], ["N", 0.5, 0.0, 0.1813], ["N", 0.6667, 0.3333, 0.1813], ["N", 0.8333, 0.6667, 0.1813], ["N", 0.8333, 0.1667, 0.1813], ["Ga", 0.0, 0.5, 0.2234], ["Ga", 0.1667, 0.8333, 0.2234], ["Ga", 0.0, 0.0, 0.2234], ["Ga", 0.1667, 0.3333, 0.2234], ["Ga", 0.3333, 0.6667, 0.2234], ["Ga", 0.3333, 0.1667, 0.2234], ["Ga", 0.5, 0.5, 0.2234], ["Ga", 0.6667, 0.8333, 0.2234], ["Ga", 0.5, 0.0, 0.2234], ["Ga", 0.6667, 0.3333, 0.2234], ["Ga", 0.8333, 0.6667, 0.2234], ["Ga", 0.8333, 0.1667, 0.2234], ["N", 0.1667, 0.6667, 0.2371], ["N", 0.3333, 1.0, 0.2371], ["N", 0.1667, 0.1667, 0.2371], ["N", 0.3333, 0.5, 0.2371], ["N", 0.5, 0.8333, 0.2371], ["N", 0.5, 0.3333, 0.2371], ["N", 0.6667, 0.6667, 0.2371], ["N", 0.8333, 1.0, 0.2371], ["N", 0.6667, 0.1667, 0.2371], ["N", 0.8333, 0.5, 0.2371], ["N", 0.0, 0.8333, 0.2371], ["N", 1.0, 0.3333, 0.2371], ["H", 0.3333, 1.0, 0.2591], ["H", 0.1667, 0.1667, 0.2591], ["H", 0.3333, 0.5, 0.2591], ["H", 0.5, 0.8333, 0.2591], ["H", 0.6667, 0.6667, 0.2591], ["H", 0.6667, 0.1667, 0.2591], ["H", 0.8333, 0.5, 0.2591], ["H", 0.0, 0.8333, 0.2591], ["H", 1.0, 0.3333, 0.2591], ["O", 0.9854, 0.9634, 0.9595], ["O", 0.5221, 0.4908, 0.642], ["O", 0.1832, 0.1074, 0.8841], ["O", 0.0974, 0.6289, 0.805], ["O", 0.2754, 0.3737, 0.7448], ["B", 0.4963, 0.7787, 0.7108], ["O", 0.0494, 0.989, 0.7946], ["O", 0.6133, 0.1286, 0.9317], ["O", 0.806, 0.1817, 0.6424], ["Hf", 0.6738, 0.6106, 0.7793], ["Hf", 0.8264, 0.9557, 0.9331], ["B", 0.2864, 0.9592, 0.7643], ["O", 0.6489, 0.4872, 0.9205], ["O", 0.7003, 0.7662, 0.8023], ["B", 0.5823, 0.3916, 0.7123], ["O", 0.974, 0.3739, 0.7087], ["Hf", 0.1276, 0.9912, 0.926], ["B", 0.8884, 0.8489, 0.6503], ["B", 0.9265, 0.689, 0.7383], ["O", 0.1923, 0.9963, 0.755], ["O", 0.0068, 0.1956, 0.6857], ["Hf", 0.5344, 0.7182, 0.8252], ["O", 0.4061, 0.142, 0.9673], ["O", 0.0702, 0.294, 0.8701], ["O", 0.1293, 0.6963, 0.6823], ["O", 0.5548, 0.6292, 0.7506], ["O", 0.2049, 0.4091, 0.7981], ["B", 0.0998, 0.6866, 0.6526], ["O", 0.3229, 0.5391, 0.8419], ["Hf", 0.1516, 0.1384, 0.6701], ["O", 0.4768, 0.3583, 0.7325], ["O", 0.1169, 0.8163, 0.9051], ["O", 0.3647, 0.6701, 0.7204], ["O", 0.6244, 0.7665, 0.8639], ["O", 0.163, 0.5253, 0.9164], ["B", 0.5806, 0.4226, 0.6552], ["O", 0.8632, 0.6392, 0.7651], ["Hf", 0.0629, 0.2804, 0.7675], ["O", 0.6016, 0.1132, 0.7457], ["O", 0.8018, 0.6349, 0.9598], ["Hf", 0.9867, 0.0912, 0.8762], ["O", 0.0237, 0.6467, 0.7345], ["B", 0.4969, 0.9947, 0.9319], ["O", 0.9492, 0.9193, 0.9046], ["Hf", 0.2332, 0.462, 0.8831], ["B", 0.3409, 0.3233, 0.7254], ["B", 0.6742, 0.8034, 0.6715], ["O", 0.3001, 0.9369, 0.793], ["O", 0.4475, 0.5212, 0.803], ["O", 0.3612, 0.9309, 0.7443], ["O", 0.6829, 0.7558, 0.9189], ["O", 0.5681, 0.4208, 0.6853], ["Hf", 0.2841, 0.7862, 0.8162], ["O", 0.6638, 0.8277, 0.6444], ["O", 0.6554, 0.3198, 0.8422], ["O", 0.4998, 0.8851, 0.9155], ["Hf", 0.7549, 0.2559, 0.7213], ["Hf", 0.9834, 0.5298, 0.7724], ["O", 0.3126, 0.2078, 0.9244], ["O", 0.7904, 0.0269, 0.8935], ["O", 0.0563, 0.956, 0.6944], ["O", 0.8846, 0.7609, 0.722], ["B", 0.9292, 0.8572, 0.6999], ["O", 0.6269, 0.5183, 0.8538], ["O", 0.0304, 0.1589, 0.9231], ["O", 0.5273, 0.2503, 0.886], ["B", 0.5008, 0.9844, 0.7379], ["Hf", 0.3638, 0.5738, 0.7605], ["B", 0.16, 0.5555, 0.945], ["B", 0.1596, 0.7964, 0.8816], ["O", 0.8886, 0.1531, 0.96], ["O", 0.0628, 0.1141, 0.7518], ["O", 0.392, 0.7189, 0.7924], ["O", 0.8526, 0.7247, 0.6402], ["O", 0.8986, 0.3244, 0.7638], ["O", 0.8203, 0.8387, 0.6794], ["Hf", 0.4955, 0.7043, 0.9412], ["B", 0.7117, 0.5129, 0.9477], ["O", 0.9791, 0.9816, 0.6413], ["O", 0.6901, 0.1672, 0.6856], ["O", 0.2021, 0.7754, 0.8581], ["O", 0.3705, 0.0129, 0.9248], ["O", 0.6119, 0.1125, 0.8653], ["O", 0.661, 0.8695, 0.9632], ["B", 0.3155, 0.475, 0.8154], ["O", 0.1985, 0.9126, 0.9625], ["O", 0.574, 0.7526, 0.6922], ["O", 0.2939, 0.6394, 0.9591], ["O", 0.6645, 0.3811, 0.961], ["B", 0.987, 0.0493, 0.8107], ["O", 0.4692, 0.8507, 0.8406], ["Hf", 0.1523, 0.5876, 0.7096], ["O", 0.2947, 0.5933, 0.6423], ["B", 0.1004, 0.033, 0.7671], ["O", 0.15, 0.5261, 0.7544], ["O", 0.5451, 0.9073, 0.7221], ["O", 0.5518, 0.0416, 0.6445], ["B", 0.2256, 0.4645, 0.6528], ["O", 0.4975, 0.5585, 0.9634], ["O", 0.7046, 0.401, 0.7232], ["B", 0.0256, 0.2197, 0.9485], ["Hf", 0.523, 0.2469, 0.9283], ["O", 0.3409, 0.3595, 0.8852], ["O", 0.438, 0.9413, 0.963], ["O", 0.1682, 0.4483, 0.6816], ["B", 0.5981, 0.2284, 0.8647], ["O", 0.2759, 0.2507, 0.7022], ["O", 0.6472, 0.3607, 0.6429], ["O", 0.1599, 0.8117, 0.6397], ["O", 0.429, 0.6014, 0.9031], ["B", 0.6801, 0.1291, 0.656], ["B", 0.2854, 0.2297, 0.8965], ["B", 0.0397, 0.324, 0.6902], ["O", 0.2836, 0.146, 0.6425], ["B", 0.344, 0.9981, 0.9561], ["O", 0.0172, 0.5552, 0.6421], ["B", 0.6506, 0.4376, 0.8346], ["Hf", 0.5965, 0.9382, 0.8771], ["O", 0.9483, 0.0056, 0.8384], ["Hf", 0.6002, 0.5982, 0.89], ["O", 0.1877, 0.3363, 0.6414], ["O", 0.9738, 0.1574, 0.8005], ["O", 0.0403, 0.5159, 0.9598], ["O", 0.1428, 0.316, 0.9616], ["O", 0.6753, 0.4742, 0.8064]]}, "definitions": "The barrier for holes is the channel's valence edge less the insulator's, and that for electrons is the insulator's conduction edge less the channel's. By our own rule, the glass's valence edge passes over one filled level for every 20 anions, which in oxides usually puts it 0.2 to 0.7 eV under the highest, and with nitrogen can put it further. Its conduction edge passes over up to as many empty levels that are spread over fewer than ten atoms.", "run_times": ["r²SCAN and HSE06 on the channel's crystal (4 atoms): 11 s on 16 vCPUs (Intel Xeon).", "melt, quench and vibrations of the glass with PET-MAD, 6 runs (116 atoms): 936 to 1,379 s each on 4 vCPUs (Intel Xeon).", "r²SCAN relaxation of the glass in the DFT code, 6 runs (116 atoms): 225 to 926 s each on 16 vCPUs (AMD EPYC).", "levels of the glass in the DFT code, once with HSE06 and twice with dielectric-dependent PBE0, 6 runs (116 atoms): 407 to 708 s each on 16 vCPUs (AMD EPYC, Intel Xeon).", "melt and quench of the insulator on the channel with PET-MAD, 10 runs (293 atoms): 593 to 2,355 s each on 16 vCPUs (AMD EPYC, Intel Xeon).", "r²SCAN relaxation of the stack in the DFT code, 10 runs (383 atoms): 440 to 1,163 s each on 16 vCPUs (AMD EPYC, Intel Xeon)."]}